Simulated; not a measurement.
{"formula": "Mn12Zn4CN3", "space_group": "P4/mmm", "property": "magnetocrystalline anisotropy and orbital moments", "method": {"name": "r²SCAN with spin–orbit coupling, in the projected form, by second variation, summed by tetrahedra, without the spins' canting", "program": "dft", "known_error": "On 20 ferromagnetic metals in our tests, given their measured structures and orders, it had the measured easy direction for 16 and the anisotropy constant within a factor of two for 10, but another order can reverse its sign. r²SCAN has no unique form for spins that can tilt. On 60 random magnets with small cells, in the DFT code but with smearing, older PAW data and coarser k-meshes, the spin–orbit part in its multicollinear form, which we trust less, differed from the projected form's by a median of 21%, and had the other sign for 6."}, "notes": ["The anisotropy is for 0 K, and includes the dipolar energy. We haven't tested the orbital moments against measurements.", "The remaining notes are on the crystal's structure and ground state.", "r²SCAN can give a metal moments that are too large, or that the real one lacks, and can choose the wrong order.", "r²SCAN's large moments on Mn made several metals' volumes over 5% too large in our tests."], "caution": "The crystal's structure or ground state is in some doubt; see the notes after the results.", "values": {"anisotropy_constant_MJ_per_m3": -1.2, "anisotropy_energy_meV_per_magnetic_atom": -0.15, "easy_plane_at_right_angles_to": "c", "direction_is_clear_of_the_k_point_error": true, "field_that_turns_it_out_of_the_plane_T": 4.3, "spin_magnetisation_T": 0.7, "orbital_moments_μB": {"spins along c": {"Mn1": 0.005, "Mn2": 0.006, "Mn3": 0.009, "Mn4": 0.015, "Mn5": 0.006, "Zn1": -0.002, "Zn2": -0.004, "N1": -0.003, "N2": -0.004}, "spins along a": {"Mn1": 0.011, "Mn2": 0.007, "Mn3": 0.004, "Mn4": 0.005, "Mn5": 0.009, "Zn1": -0.001, "Zn2": -0.004, "N1": -0.003, "N2": -0.001}}}, "structure": {"cell": {"a": 3.982, "c": 15.638}, "sites": [["Mn", "2e", 0, 0.5, 0.5], ["Mn", "2f", 0, 0.5, 0], ["Mn", "2g", 0, 0, 0.1256], ["Mn", "2g", 0, 0, 0.3749], ["Mn", "4i", 0, 0.5, 0.2466], ["Zn", "2h", 0.5, 0.5, 0.1194], ["Zn", "2h", 0.5, 0.5, 0.3748], ["C", "1a", 0, 0, 0], ["N", "1b", 0, 0, 0.5], ["N", "2g", 0, 0, 0.2485]], "relaxed_in": "r²SCAN", "starting_structure": "a calculated one from the Materials Project"}, "ground_state": {"method": "r²SCAN", "program": "dft", "energy_above_hull_meV_per_atom": null, "magnetic_order": "ferrimagnetic", "kind_of_order_is_decided_in_this_method": false}, "notes_on_the_results": {"notes": ["In the calculated order, spins are opposed in all of the Mn3–Mn5 pairs at 2.75 Å and in none of the Mn1–Mn4 pairs at 2.79 Å. An element's sites are numbered as they come in the structure. The real crystal's pattern can be another.", "Spin–orbit coupling is added to the collinear state by second variation. In r²SCAN the spin moments within atomic spheres are Mn1 3.11, Mn2 −3.01, Mn3 −2.84, Mn4 3.08, Mn5 3.19, Zn1 0.05, Zn2 −0.19, C 0.23, N1 −0.05, N2 −0.04 μB.", "The spins lie in the plane at right angles to c. Along c they cost 0.154 meV per magnetic atom more, so K = −1.20 MJ/m³.", "In meV per magnetic atom, the energy along a less that along c is made of −0.013 from spin–orbit coupling in second variation with smearing, +0.001 from removing the smearing and −0.142 from the dipolar fields between the atoms (without a sample's shape). Half the change in each element's spin–orbit energy is Mn −0.010, Zn −0.002, C +0.000, N +0.000. That splits what two elements cause together equally between them, and would add up to the first part if second order were exact.", "Orbital moments are means over a site's atoms, projected on orthogonalised (Löwdin) atomic orbitals, in second variation, and positive where parallel to the atom's spin.", "As a magnet it has no easy axis, and so no magnetic hardness.", "The dipolar part is summed over the spin density of the run without spin–orbit coupling. It leaves out each atom's field on itself, taking an atom to be all the points that lie nearest to it. With touching spheres as the atoms, it would be −0.143 meV per magnetic atom, in place of −0.142.", "In its projected form, r²SCAN sees the spin density only along the direction that is being tested, so a tilt of the spins away from that direction has no exchange field. Symmetry lets the spins cant when they lie along some of these directions. The projected form leaves out the energy of that canting, which can exceed the whole anisotropy, and reverse its sign.", "The finest k-mesh has 1,600 points. The directions' energies are summed on it by tetrahedra, which have no smearing but converge more slowly with the k-mesh. The density, the spin and orbital moments and the elements' shares have a Gaussian smearing of 0.1 eV. The PAW data and the cutoff, of 561 eV, are the defaults of the DFT code.", "The remaining notes are on the crystal's structure and ground state.", "The magnetic order is undecided, since the lowest states are too close to rank with confidence.", "The energy above the hull isn't given."]}, "run_times": {"this_property": ["r²SCAN single point (20 atoms, 200 k-points, spin-polarised): 55 s on 8 vCPUs (Intel Xeon).", "NumPy and SciPy, dipolar sum over the spin density: 15 s on 8 vCPUs (Intel Xeon).", "r²SCAN single point with force-theorem magnetic anisotropy, continued from the converged state (20 atoms, 200 k-points, 1,600-point k-mesh for the non-self-consistent bands, spin-polarised): 9.7 min on 8 vCPUs (Intel Xeon).", "Together these used 87 vCPU-minutes."]}}